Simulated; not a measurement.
{"material": "amorphous Sc₀.₆Sn₀.₄O₁.₇ on 4H-SiC", "family": "amorphous insulators on GaN and silicon carbide", "design": {"channel": "4H-SiC", "host": "Sc", "guest": "Sn", "share": 0.4, "nitrogen": 0}, "what": "one periodic stack of amorphous Sc₀.₆Sn₀.₄O₁.₇ and 4H-SiC(0001), with two interfaces", "formula": "Sc22Sn15C120H24O75Si120", "method": "Quenched from the melt with the learned potential PET-MAD, and partly relaxed in r²SCAN with the channel's inner planes held. The barriers use this stack's line-up, HSE06 edges for the channel, and dielectric-dependent PBE0 edges for the vibrating glass. The channel is two mirrored halves, whose backs are capped with hydrogen and face each other across a gap.", "check_against_measurements": {"summary": "Barriers for holes were compared with 18 photoemission values from three groups, mostly of simple oxides on GaN. A change of insulator within one group's values was 0.63 eV off, against 1.03 eV for predicting no change, but among the metal oxides alone it was hardly better than predicting no change. Barriers for electrons failed the same check (1.6 eV off, no better than no change), and oxynitrides, the interface's own dipole and the other properties are unchecked.", "properties": {"barrier for holes": {"bar": "missed, with an error in a change of 0.63 eV, where 0.5 was allowed and predicting no change gives 1.03", "least_change_taken_as_resolved": "0.65 eV"}}, "failed": {"barrier for electrons": "an error in a change of 1.63 eV, against a bar of 0.50 and 1.60 for predicting no change"}}, "known_limit": "Against 12 measured cases on GaN and SiC, ten of this method's conduction edges were within about 0.8 eV, as often high as low. MgO's was about 3 eV too low, and that of an oxide of Al and Ti 1.5 eV too high. So a change in the barrier for electrons between insulators was no better than predicting none.", "caveats": ["By our own rule, a cell is partly crystallised if its cations' strongest Bragg peak is over half a perfect crystal's. Glassy ones have 0.15 to 0.4 of it, and some lie between.", "The hybrid's gaps of these glasses can miss those of real films by about 2 eV either way. Silica's is 9.9 eV against a measured 8.9 (Afanas'ev and Stesmans, 2000), and MgO's barriers on GaN are 2.3 eV for holes and 0.1 for electrons, against a measured 1.2 and 2.8 (Supardan and colleagues, 2019)."], "quench_ps": 13.8, "partly_crystallised": false, "strongest_bragg_peak_of_the_cations": 0.237, "barriers_ev": {"electrons": -0.378, "holes": 1.886}, "r2scan_gap_at_one_k_point_ev": 2.451, "largest_force_left_ev_angstrom": 0.077, "structure_from_learned_potential": {"lattice_angstrom": [[9.228, 5.328, 0.0], [-9.228, 5.328, 0.0], [0.0, 0.0, 43.704]], "sites_fractional": [["Si", 0.9978, 0.5018, 0.6289], ["Si", 0.1625, 0.8305, 0.6282], ["Si", 0.9976, 0.0015, 0.6269], ["Si", 0.1697, 0.3344, 0.6271], ["Si", 0.3326, 0.6691, 0.628], ["Si", 0.3352, 0.1668, 0.6273], ["Si", 0.4991, 0.5001, 0.6273], ["Si", 0.6659, 0.8344, 0.6268], ["Si", 0.4989, 0.0002, 0.6276], ["Si", 0.6658, 0.3322, 0.628], ["Si", 0.8314, 0.6671, 0.6271], ["Si", 0.832, 0.1671, 0.6278], ["C", 0.1653, 0.6664, 0.6132], ["C", 0.331, 0.9981, 0.6135], ["C", 0.1673, 0.1665, 0.613], ["C", 0.3336, 0.5023, 0.6131], ["C", 0.4996, 0.8346, 0.613], ["C", 0.5002, 0.3343, 0.6129], ["C", 0.6654, 0.6668, 0.6129], ["C", 0.8317, 0.0004, 0.6124], ["C", 0.6651, 0.1662, 0.6131], ["C", 0.8313, 0.5003, 0.6134], ["C", 0.9984, 0.834, 0.6132], ["C", 0.0012, 0.3352, 0.614], ["Si", 0.1664, 0.6664, 0.57], ["Si", 0.3327, 0.9994, 0.5699], ["Si", 0.1667, 0.1665, 0.5696], ["Si", 0.3331, 0.5004, 0.5697], ["Si", 0.5, 0.8338, 0.5697], ["Si", 0.5002, 0.3336, 0.5697], ["Si", 0.6664, 0.6664, 0.5695], ["Si", 0.8328, 0.0001, 0.5694], ["Si", 0.6662, 0.1665, 0.5698], ["Si", 0.8329, 0.5, 0.5699], ["Si", 0.9999, 0.8334, 0.5697], ["Si", 0.0004, 0.334, 0.5701], ["C", 0.1667, 0.5, 0.5551], ["C", 0.3333, 0.8333, 0.5551], ["C", 0.1667, 1.0, 0.5551], ["C", 0.3333, 0.3333, 0.5551], ["C", 0.5, 0.6667, 0.5551], ["C", 0.5, 0.1667, 0.5551], ["C", 0.6667, 0.5, 0.5551], ["C", 0.8333, 0.8333, 0.5551], ["C", 0.6667, 1.0, 0.5551], ["C", 0.8333, 0.3333, 0.5551], ["C", 0.0, 0.6667, 0.5551], ["C", 0.0, 0.1667, 0.5551], ["Si", 0.1667, 0.5, 0.5118], ["Si", 0.3333, 0.8333, 0.5118], ["Si", 0.1667, 1.0, 0.5118], ["Si", 0.3333, 0.3333, 0.5118], ["Si", 0.5, 0.6667, 0.5118], ["Si", 0.5, 0.1667, 0.5118], ["Si", 0.6667, 0.5, 0.5118], ["Si", 0.8333, 0.8333, 0.5118], ["Si", 0.6667, 1.0, 0.5118], ["Si", 0.8333, 0.3333, 0.5118], ["Si", 0.0, 0.6667, 0.5118], ["Si", 0.0, 0.1667, 0.5118], ["C", 0.1667, 0.6667, 0.4974], ["C", 0.3333, 0.0, 0.4974], ["C", 0.1667, 0.1667, 0.4974], ["C", 0.3333, 0.5, 0.4974], ["C", 0.5, 0.8333, 0.4974], ["C", 0.5, 0.3333, 0.4974], ["C", 0.6667, 0.6667, 0.4974], ["C", 0.8333, 0.0, 0.4974], ["C", 0.6667, 0.1667, 0.4974], ["C", 0.8333, 0.5, 0.4974], ["C", 0.0, 0.8333, 0.4974], ["C", 0.0, 0.3333, 0.4974], ["Si", 0.1667, 0.6667, 0.4542], ["Si", 0.3333, 0.0, 0.4542], ["Si", 0.1667, 0.1667, 0.4542], ["Si", 0.3333, 0.5, 0.4542], ["Si", 0.5, 0.8333, 0.4542], ["Si", 0.5, 0.3333, 0.4542], ["Si", 0.6667, 0.6667, 0.4542], ["Si", 0.8333, 0.0, 0.4542], ["Si", 0.6667, 0.1667, 0.4542], ["Si", 0.8333, 0.5, 0.4542], ["Si", 0.0, 0.8333, 0.4542], ["Si", 0.0, 0.3333, 0.4542], ["C", 1.0, 0.5, 0.4399], ["C", 0.1667, 0.8333, 0.4399], ["C", 0.0, 0.0, 0.4399], ["C", 0.1667, 0.3333, 0.4399], ["C", 0.3333, 0.6667, 0.4399], ["C", 0.3333, 0.1667, 0.4399], ["C", 0.5, 0.5, 0.4399], ["C", 0.6667, 0.8333, 0.4399], ["C", 0.5, 1.0, 0.4399], ["C", 0.6667, 0.3333, 0.4399], ["C", 0.8333, 0.6667, 0.4399], ["C", 0.8333, 0.1667, 0.4399], ["Si", 1.0, 0.5, 0.3966], ["Si", 0.1667, 0.8333, 0.3966], ["Si", 0.0, 0.0, 0.3966], ["Si", 0.1667, 0.3333, 0.3966], ["Si", 0.3333, 0.6667, 0.3966], ["Si", 0.3333, 0.1667, 0.3966], ["Si", 0.5, 0.5, 0.3966], ["Si", 0.6667, 0.8333, 0.3966], ["Si", 0.5, 1.0, 0.3966], ["Si", 0.6667, 0.3333, 0.3966], ["Si", 0.8333, 0.6667, 0.3966], ["Si", 0.8333, 0.1667, 0.3966], ["C", 0.1667, 0.6667, 0.3822], ["C", 0.3333, 0.0, 0.3822], ["C", 0.1667, 0.1667, 0.3822], ["C", 0.3333, 0.5, 0.3822], ["C", 0.5, 0.8333, 0.3822], ["C", 0.5, 0.3333, 0.3822], ["C", 0.6667, 0.6667, 0.3822], ["C", 0.8333, 0.0, 0.3822], ["C", 0.6667, 0.1667, 0.3822], ["C", 0.8333, 0.5, 0.3822], ["C", 0.0, 0.8333, 0.3822], ["C", 0.0, 0.3333, 0.3822], ["H", 0.1667, 0.6667, 0.3577], ["H", 0.3333, 0.0, 0.3577], ["H", 0.1667, 0.1667, 0.3577], ["H", 0.3333, 0.5, 0.3577], ["H", 0.5, 0.8333, 0.3577], ["H", 0.5, 0.3333, 0.3577], ["H", 0.6667, 0.6667, 0.3577], ["H", 0.8333, 0.0, 0.3577], ["H", 0.6667, 0.1667, 0.3577], ["H", 0.8333, 0.5, 0.3577], ["H", 0.0, 0.8333, 0.3577], ["H", 0.0, 0.3333, 0.3577], ["Si", 0.9975, 0.5003, 0.9985], ["Si", 0.1691, 0.8337, 0.0015], ["Si", 0.002, 0.0027, 0.0008], ["Si", 0.1643, 0.3318, 0.9999], ["Si", 0.3311, 0.666, 0.0005], ["Si", 0.3343, 0.1682, 0.0003], ["Si", 0.4966, 0.5004, 0.0007], ["Si", 0.6653, 0.8317, 0.9985], ["Si", 0.4997, 0.9993, 0.9993], ["Si", 0.6694, 0.3394, 0.9995], ["Si", 0.8402, 0.6735, 0.9999], ["Si", 0.8343, 0.1657, 0.9989], ["C", 0.1649, 0.6653, 0.0146], ["C", 0.3356, 0.0015, 0.0144], ["C", 0.1681, 0.1686, 0.0148], ["C", 0.3304, 0.4999, 0.0146], ["C", 0.4997, 0.8331, 0.0139], ["C", 0.5008, 0.335, 0.0144], ["C", 0.6674, 0.6674, 0.0133], ["C", 0.8317, 0.9986, 0.0139], ["C", 0.6671, 0.1681, 0.0126], ["C", 0.8346, 0.5029, 0.0143], ["C", 0.0045, 0.8378, 0.0152], ["C", 0.9981, 0.3332, 0.0137], ["Si", 0.1659, 0.6659, 0.0577], ["Si", 0.334, 0.0004, 0.0577], ["Si", 0.167, 0.1672, 0.0578], ["Si", 0.3326, 0.4999, 0.0577], ["Si", 0.5001, 0.8333, 0.0574], ["Si", 0.5004, 0.3337, 0.0576], ["Si", 0.6669, 0.667, 0.0571], ["Si", 0.8327, 0.9995, 0.0573], ["Si", 0.6668, 0.167, 0.0569], ["Si", 0.8337, 0.5005, 0.0574], ["Si", 0.0008, 0.8342, 0.058], ["Si", 0.9994, 0.3333, 0.0572], ["C", 0.1667, 0.5, 0.0719], ["C", 0.3333, 0.8333, 0.0719], ["C", 0.1667, 1.0, 0.0719], ["C", 0.3333, 0.3333, 0.0719], ["C", 0.5, 0.6667, 0.0719], ["C", 0.5, 0.1667, 0.0719], ["C", 0.6667, 0.5, 0.0719], ["C", 0.8333, 0.8333, 0.0719], ["C", 0.6667, 1.0, 0.0719], ["C", 0.8333, 0.3333, 0.0719], ["C", 0.0, 0.6667, 0.0719], ["C", 0.0, 0.1667, 0.0719], ["Si", 0.1667, 0.5, 0.1152], ["Si", 0.3333, 0.8333, 0.1152], ["Si", 0.1667, 1.0, 0.1152], ["Si", 0.3333, 0.3333, 0.1152], ["Si", 0.5, 0.6667, 0.1152], ["Si", 0.5, 0.1667, 0.1152], ["Si", 0.6667, 0.5, 0.1152], ["Si", 0.8333, 0.8333, 0.1152], ["Si", 0.6667, 1.0, 0.1152], ["Si", 0.8333, 0.3333, 0.1152], ["Si", 0.0, 0.6667, 0.1152], ["Si", 0.0, 0.1667, 0.1152], ["C", 0.1667, 0.6667, 0.1297], ["C", 0.3333, 0.0, 0.1297], ["C", 0.1667, 0.1667, 0.1297], ["C", 0.3333, 0.5, 0.1297], ["C", 0.5, 0.8333, 0.1297], ["C", 0.5, 0.3333, 0.1297], ["C", 0.6667, 0.6667, 0.1297], ["C", 0.8333, 0.0, 0.1297], ["C", 0.6667, 0.1667, 0.1297], ["C", 0.8333, 0.5, 0.1297], ["C", 0.0, 0.8333, 0.1297], ["C", 0.0, 0.3333, 0.1297], ["Si", 0.1667, 0.6667, 0.1728], ["Si", 0.3333, 0.0, 0.1728], ["Si", 0.1667, 0.1667, 0.1728], ["Si", 0.3333, 0.5, 0.1728], ["Si", 0.5, 0.8333, 0.1728], ["Si", 0.5, 0.3333, 0.1728], ["Si", 0.6667, 0.6667, 0.1728], ["Si", 0.8333, 0.0, 0.1728], ["Si", 0.6667, 0.1667, 0.1728], ["Si", 0.8333, 0.5, 0.1728], ["Si", 0.0, 0.8333, 0.1728], ["Si", 0.0, 0.3333, 0.1728], ["C", 1.0, 0.5, 0.1871], ["C", 0.1667, 0.8333, 0.1871], ["C", 0.0, 0.0, 0.1871], ["C", 0.1667, 0.3333, 0.1871], ["C", 0.3333, 0.6667, 0.1871], ["C", 0.3333, 0.1667, 0.1871], ["C", 0.5, 0.5, 0.1871], ["C", 0.6667, 0.8333, 0.1871], ["C", 0.5, 1.0, 0.1871], ["C", 0.6667, 0.3333, 0.1871], ["C", 0.8333, 0.6667, 0.1871], ["C", 0.8333, 0.1667, 0.1871], ["Si", 1.0, 0.5, 0.2304], ["Si", 0.1667, 0.8333, 0.2304], ["Si", 0.0, 0.0, 0.2304], ["Si", 0.1667, 0.3333, 0.2304], ["Si", 0.3333, 0.6667, 0.2304], ["Si", 0.3333, 0.1667, 0.2304], ["Si", 0.5, 0.5, 0.2304], ["Si", 0.6667, 0.8333, 0.2304], ["Si", 0.5, 1.0, 0.2304], ["Si", 0.6667, 0.3333, 0.2304], ["Si", 0.8333, 0.6667, 0.2304], ["Si", 0.8333, 0.1667, 0.2304], ["C", 0.1667, 0.6667, 0.2449], ["C", 0.3333, 0.0, 0.2449], ["C", 0.1667, 0.1667, 0.2449], ["C", 0.3333, 0.5, 0.2449], ["C", 0.5, 0.8333, 0.2449], ["C", 0.5, 0.3333, 0.2449], ["C", 0.6667, 0.6667, 0.2449], ["C", 0.8333, 0.0, 0.2449], ["C", 0.6667, 0.1667, 0.2449], ["C", 0.8333, 0.5, 0.2449], ["C", 0.0, 0.8333, 0.2449], ["C", 0.0, 0.3333, 0.2449], ["H", 0.1667, 0.6667, 0.2694], ["H", 0.3333, 0.0, 0.2694], ["H", 0.1667, 0.1667, 0.2694], ["H", 0.3333, 0.5, 0.2694], ["H", 0.5, 0.8333, 0.2694], ["H", 0.5, 0.3333, 0.2694], ["H", 0.6667, 0.6667, 0.2694], ["H", 0.8333, 0.0, 0.2694], ["H", 0.6667, 0.1667, 0.2694], ["H", 0.8333, 0.5, 0.2694], ["H", 0.0, 0.8333, 0.2694], ["H", 0.0, 0.3333, 0.2694], ["O", 0.0018, 0.3217, 0.7249], ["Sn", 0.7433, 0.4734, 0.8529], ["O", 0.8347, 0.167, 0.6647], ["Sn", 0.3458, 0.1571, 0.7503], ["O", 0.8043, 0.5146, 0.8054], ["Sc", 0.9973, 0.1996, 0.6907], ["O", 0.8465, 0.0039, 0.9082], ["O", 0.187, 0.9862, 0.7752], ["O", 0.8364, 0.154, 0.9611], ["O", 0.3328, 0.5107, 0.9062], ["O", 0.6812, 0.7469, 0.8169], ["O", 0.3047, 0.4484, 0.8344], ["Sn", 0.9695, 0.6463, 0.6949], ["O", 0.723, 0.024, 0.8438], ["O", 0.3516, 0.1735, 0.6649], ["O", 0.495, 0.8323, 0.9117], ["Sn", 0.8142, 0.9653, 0.8105], ["Sn", 0.5591, 0.1688, 0.6952], ["O", 0.6361, 0.7305, 0.8803], ["O", 0.8529, 0.5104, 0.7314], ["O", 0.3218, 0.6617, 0.9625], ["O", 0.5514, 0.4466, 0.8499], ["O", 0.1817, 0.8376, 0.9635], ["O", 0.503, 0.3022, 0.72], ["O", 0.6708, 0.7247, 0.7212], ["Sn", 0.9695, 0.735, 0.8058], ["O", 0.8767, 0.502, 0.8893], ["O", 0.1419, 0.6648, 0.7191], ["Sc", 0.0766, 0.9082, 0.9346], ["O", 0.665, 0.1086, 0.898], ["O", 0.4916, 0.5009, 0.6651], ["O", 0.0711, 0.6389, 0.7857], ["O", 0.9782, 0.1184, 0.7834], ["O", 0.3583, 0.4818, 0.719], ["Sn", 0.3279, 0.0169, 0.812], ["Sc", 0.3428, 0.4631, 0.7647], ["O", 0.1723, 0.6462, 0.9078], ["O", 0.153, 0.3254, 0.9624], ["O", 0.152, 0.8161, 0.6657], ["Sn", 0.3487, 0.326, 0.6919], ["O", 0.6652, 0.3277, 0.6654], ["Sc", 0.5292, 0.6427, 0.9212], ["Sn", 0.3224, 0.8193, 0.9334], ["O", 0.2851, 0.2692, 0.7801], ["O", 0.1427, 0.09, 0.9058], ["O", 0.9884, 0.5075, 0.6659], ["O", 0.1494, 0.8447, 0.8332], ["Sn", 0.8308, 0.8499, 0.6924], ["O", 0.8331, 0.6776, 0.6655], ["Sc", 0.6864, 0.4007, 0.7663], ["Sn", 0.3083, 0.0977, 0.8794], ["Sc", 0.3122, 0.825, 0.6955], ["O", 0.1974, 0.1641, 0.721], ["O", 0.6649, 0.1363, 0.7292], ["Sn", 0.679, 0.0006, 0.9334], ["O", 0.9948, 0.5015, 0.9611], ["O", 0.4778, 0.236, 0.9013], ["O", 0.6638, 0.8247, 0.6646], ["Sc", 0.8458, 0.2066, 0.8713], ["O", 0.4977, 0.9876, 0.9609], ["O", 0.7842, 0.3143, 0.8434], ["O", 0.4422, 0.6606, 0.7827], ["O", 0.6732, 0.3585, 0.9617], ["Sc", 0.5356, 0.9293, 0.8658], ["O", 0.8832, 0.8257, 0.779], ["O", 0.64, 0.5259, 0.9182], ["O", 0.87, 0.6978, 0.9636], ["O", 0.0106, 0.0119, 0.9635], ["O", 0.4956, 0.1736, 0.7812], ["Sc", 0.4907, 0.67, 0.6961], ["O", 0.3444, 0.6844, 0.6653], ["Sc", 0.8337, 0.5515, 0.9305], ["O", 0.3796, 0.8799, 0.7918], ["O", 0.4778, 0.4927, 0.9634], ["Sc", 0.6463, 0.7109, 0.7684], ["Sc", 0.1887, 0.4712, 0.8679], ["O", 0.5724, 0.5014, 0.7688], ["Sc", 0.1528, 0.2271, 0.817], ["O", 0.4269, 0.0291, 0.853], ["Sc", 0.855, 0.8554, 0.876], ["Sc", 0.0256, 0.9857, 0.7491], ["Sn", 0.0293, 0.497, 0.7484], ["Sc", 0.9583, 0.4149, 0.8141], ["O", 0.9638, 0.9912, 0.8412], ["O", 0.0248, 0.2936, 0.8406], ["O", 0.9791, 0.8245, 0.7164], ["Sn", 0.4957, 0.3379, 0.9387], ["O", 0.4897, 0.9976, 0.6657], ["O", 0.0341, 0.324, 0.9031], ["O", 0.3399, 0.1713, 0.9629], ["O", 0.9871, 0.0079, 0.6645], ["O", 0.452, 0.8016, 0.7222], ["O", 0.1567, 0.4653, 0.7807], ["Sc", 0.1536, 0.4834, 0.9346], ["Sc", 0.0692, 0.706, 0.8746], ["O", 0.2412, 0.9102, 0.9038], ["O", 0.6909, 0.9569, 0.7734], ["Sc", 0.5093, 0.9505, 0.7546], ["O", 0.1042, 0.5751, 0.8441], ["O", 0.8842, 0.6958, 0.8498], ["Sn", 0.5141, 0.61, 0.8427], ["O", 0.3807, 0.0119, 0.7229], ["O", 0.4074, 0.7259, 0.847], ["O", 0.8523, 0.3286, 0.7744], ["O", 0.2694, 0.1459, 0.8378], ["Sc", 0.0273, 0.1608, 0.9292], ["O", 0.1811, 0.3252, 0.6651], ["Sc", 0.8429, 0.1562, 0.7514], ["O", 0.9447, 0.7669, 0.9057], ["O", 0.6542, 0.8267, 0.9605], ["O", 0.891, 0.0284, 0.7208], ["Sc", 0.2796, 0.6723, 0.8061]]}, "structure_after_r2scan": {"lattice_angstrom": [[9.228, 5.328, 0.0], [-9.228, 5.328, 0.0], [0.0, 0.0, 43.704]], "sites_fractional": [["Si", 0.9971, 0.4997, 0.6285], ["Si", 0.1618, 0.8286, 0.628], ["Si", 0.9971, 0.9997, 0.6267], ["Si", 0.169, 0.3326, 0.6269], ["Si", 0.3322, 0.6673, 0.6276], ["Si", 0.3345, 0.1649, 0.6268], ["Si", 0.4985, 0.4982, 0.627], ["Si", 0.6653, 0.8325, 0.6266], ["Si", 0.4983, 0.9984, 0.6273], ["Si", 0.6651, 0.3304, 0.6279], ["Si", 0.8306, 0.6652, 0.6268], ["Si", 0.8312, 0.1652, 0.6277], ["C", 0.1648, 0.6647, 0.6131], ["C", 0.3304, 0.9964, 0.6134], ["C", 0.1666, 0.1648, 0.6129], ["C", 0.3329, 0.5005, 0.613], ["C", 0.4993, 0.8331, 0.6129], ["C", 0.4999, 0.3327, 0.6128], ["C", 0.6649, 0.6652, 0.6129], ["C", 0.8311, 0.999, 0.6124], ["C", 0.6648, 0.1648, 0.6131], ["C", 0.8306, 0.4986, 0.6133], ["C", 0.9979, 0.8325, 0.6132], ["C", 0.0005, 0.3335, 0.614], ["Si", 0.1663, 0.666, 0.5699], ["Si", 0.3325, 0.999, 0.5698], ["Si", 0.1666, 0.166, 0.5696], ["Si", 0.3329, 0.5001, 0.5697], ["Si", 0.5, 0.8336, 0.5696], ["Si", 0.5002, 0.3334, 0.5696], ["Si", 0.6663, 0.6661, 0.5695], ["Si", 0.8326, 0.9997, 0.5695], ["Si", 0.6662, 0.1661, 0.5698], ["Si", 0.8326, 0.4996, 0.5699], ["Si", 0.9997, 0.8331, 0.5697], ["Si", 0.0003, 0.3337, 0.5701], ["C", 0.1667, 0.5, 0.5551], ["C", 0.3333, 0.8333, 0.5551], ["C", 0.1667, 1.0, 0.5551], ["C", 0.3333, 0.3333, 0.5551], ["C", 0.5, 0.6667, 0.5551], ["C", 0.5, 0.1667, 0.5551], ["C", 0.6667, 0.5, 0.5551], ["C", 0.8333, 0.8333, 0.5551], ["C", 0.6667, 1.0, 0.5551], ["C", 0.8333, 0.3333, 0.5551], ["C", 0.0, 0.6667, 0.5551], ["C", 0.0, 0.1667, 0.5551], ["Si", 0.1667, 0.5, 0.5118], ["Si", 0.3333, 0.8333, 0.5118], ["Si", 0.1667, 1.0, 0.5118], ["Si", 0.3333, 0.3333, 0.5118], ["Si", 0.5, 0.6667, 0.5118], ["Si", 0.5, 0.1667, 0.5118], ["Si", 0.6667, 0.5, 0.5118], ["Si", 0.8333, 0.8333, 0.5118], ["Si", 0.6667, 1.0, 0.5118], ["Si", 0.8333, 0.3333, 0.5118], ["Si", 0.0, 0.6667, 0.5118], ["Si", 0.0, 0.1667, 0.5118], ["C", 0.1667, 0.6667, 0.4974], ["C", 0.3333, 0.0, 0.4974], ["C", 0.1667, 0.1667, 0.4974], ["C", 0.3333, 0.5, 0.4974], ["C", 0.5, 0.8333, 0.4974], ["C", 0.5, 0.3333, 0.4974], ["C", 0.6667, 0.6667, 0.4974], ["C", 0.8333, 0.0, 0.4974], ["C", 0.6667, 0.1667, 0.4974], ["C", 0.8333, 0.5, 0.4974], ["C", 0.0, 0.8333, 0.4974], ["C", 0.0, 0.3333, 0.4974], ["Si", 0.1667, 0.6667, 0.4542], ["Si", 0.3333, 0.0, 0.4542], ["Si", 0.1667, 0.1667, 0.4542], ["Si", 0.3333, 0.5, 0.4542], ["Si", 0.5, 0.8333, 0.4542], ["Si", 0.5, 0.3333, 0.4542], ["Si", 0.6667, 0.6667, 0.4542], ["Si", 0.8333, 0.0, 0.4542], ["Si", 0.6667, 0.1667, 0.4542], ["Si", 0.8333, 0.5, 0.4542], ["Si", 0.0, 0.8333, 0.4542], ["Si", 0.0, 0.3333, 0.4542], ["C", 1.0, 0.5, 0.4399], ["C", 0.1667, 0.8333, 0.4399], ["C", 0.0, 0.0, 0.4399], ["C", 0.1667, 0.3333, 0.4399], ["C", 0.3333, 0.6667, 0.4399], ["C", 0.3333, 0.1667, 0.4399], ["C", 0.5, 0.5, 0.4399], ["C", 0.6667, 0.8333, 0.4399], ["C", 0.5, 1.0, 0.4399], ["C", 0.6667, 0.3333, 0.4399], ["C", 0.8333, 0.6667, 0.4399], ["C", 0.8333, 0.1667, 0.4399], ["Si", 1.0, 0.5, 0.3966], ["Si", 0.1667, 0.8333, 0.3966], ["Si", 0.0, 0.0, 0.3966], ["Si", 0.1667, 0.3333, 0.3966], ["Si", 0.3333, 0.6667, 0.3966], ["Si", 0.3333, 0.1667, 0.3966], ["Si", 0.5, 0.5, 0.3966], ["Si", 0.6667, 0.8333, 0.3966], ["Si", 0.5, 1.0, 0.3966], ["Si", 0.6667, 0.3333, 0.3966], ["Si", 0.8333, 0.6667, 0.3966], ["Si", 0.8333, 0.1667, 0.3966], ["C", 0.1667, 0.6667, 0.3822], ["C", 0.3333, 0.0, 0.3822], ["C", 0.1667, 0.1667, 0.3822], ["C", 0.3333, 0.5, 0.3822], ["C", 0.5, 0.8333, 0.3822], ["C", 0.5, 0.3333, 0.3822], ["C", 0.6667, 0.6667, 0.3822], ["C", 0.8333, 0.0, 0.3822], ["C", 0.6667, 0.1667, 0.3822], ["C", 0.8333, 0.5, 0.3822], ["C", 0.0, 0.8333, 0.3822], ["C", 0.0, 0.3333, 0.3822], ["H", 0.1667, 0.6667, 0.3577], ["H", 0.3333, 0.0, 0.3577], ["H", 0.1667, 0.1667, 0.3577], ["H", 0.3333, 0.5, 0.3577], ["H", 0.5, 0.8333, 0.3577], ["H", 0.5, 0.3333, 0.3577], ["H", 0.6667, 0.6667, 0.3577], ["H", 0.8333, 0.0, 0.3577], ["H", 0.6667, 0.1667, 0.3577], ["H", 0.8333, 0.5, 0.3577], ["H", 0.0, 0.8333, 0.3577], ["H", 0.0, 0.3333, 0.3577], ["Si", 0.9981, 0.4997, 0.9985], ["Si", 0.1701, 0.8332, 0.0014], ["Si", 0.0027, 0.0022, 0.0006], ["Si", 0.165, 0.3311, 0.9999], ["Si", 0.332, 0.6653, 0.0005], ["Si", 0.335, 0.168, 0.0], ["Si", 0.4976, 0.5001, 0.0004], ["Si", 0.6662, 0.831, 0.9985], ["Si", 0.5004, 0.999, 0.9992], ["Si", 0.6701, 0.3384, 0.9995], ["Si", 0.8406, 0.6728, 0.9997], ["Si", 0.8351, 0.1654, 0.9987], ["C", 0.1658, 0.6649, 0.0144], ["C", 0.3363, 0.0013, 0.0141], ["C", 0.1688, 0.168, 0.0146], ["C", 0.3315, 0.4995, 0.0144], ["C", 0.5004, 0.8328, 0.0137], ["C", 0.5015, 0.3347, 0.0143], ["C", 0.668, 0.6668, 0.0132], ["C", 0.8327, 0.9984, 0.0137], ["C", 0.6678, 0.1677, 0.0124], ["C", 0.8352, 0.5024, 0.0141], ["C", 0.005, 0.8372, 0.0149], ["C", 0.9988, 0.3329, 0.0136], ["Si", 0.1661, 0.6658, 0.0576], ["Si", 0.3341, 0.0004, 0.0576], ["Si", 0.1671, 0.167, 0.0576], ["Si", 0.3326, 0.4997, 0.0576], ["Si", 0.5001, 0.8332, 0.0573], ["Si", 0.5003, 0.3336, 0.0575], ["Si", 0.667, 0.6667, 0.0571], ["Si", 0.8329, 0.9994, 0.0572], ["Si", 0.6669, 0.1667, 0.0569], ["Si", 0.8337, 0.5003, 0.0573], ["Si", 0.001, 0.834, 0.0578], ["Si", 0.9994, 0.3331, 0.0571], ["C", 0.1667, 0.5, 0.0719], ["C", 0.3333, 0.8333, 0.0719], ["C", 0.1667, 1.0, 0.0719], ["C", 0.3333, 0.3333, 0.0719], ["C", 0.5, 0.6667, 0.0719], ["C", 0.5, 0.1667, 0.0719], ["C", 0.6667, 0.5, 0.0719], ["C", 0.8333, 0.8333, 0.0719], ["C", 0.6667, 1.0, 0.0719], ["C", 0.8333, 0.3333, 0.0719], ["C", 0.0, 0.6667, 0.0719], ["C", 0.0, 0.1667, 0.0719], ["Si", 0.1667, 0.5, 0.1152], ["Si", 0.3333, 0.8333, 0.1152], ["Si", 0.1667, 1.0, 0.1152], ["Si", 0.3333, 0.3333, 0.1152], ["Si", 0.5, 0.6667, 0.1152], ["Si", 0.5, 0.1667, 0.1152], ["Si", 0.6667, 0.5, 0.1152], ["Si", 0.8333, 0.8333, 0.1152], ["Si", 0.6667, 1.0, 0.1152], ["Si", 0.8333, 0.3333, 0.1152], ["Si", 0.0, 0.6667, 0.1152], ["Si", 0.0, 0.1667, 0.1152], ["C", 0.1667, 0.6667, 0.1297], ["C", 0.3333, 0.0, 0.1297], ["C", 0.1667, 0.1667, 0.1297], ["C", 0.3333, 0.5, 0.1297], ["C", 0.5, 0.8333, 0.1297], ["C", 0.5, 0.3333, 0.1297], ["C", 0.6667, 0.6667, 0.1297], ["C", 0.8333, 0.0, 0.1297], ["C", 0.6667, 0.1667, 0.1297], ["C", 0.8333, 0.5, 0.1297], ["C", 0.0, 0.8333, 0.1297], ["C", 0.0, 0.3333, 0.1297], ["Si", 0.1667, 0.6667, 0.1728], ["Si", 0.3333, 0.0, 0.1728], ["Si", 0.1667, 0.1667, 0.1728], ["Si", 0.3333, 0.5, 0.1728], ["Si", 0.5, 0.8333, 0.1728], ["Si", 0.5, 0.3333, 0.1728], ["Si", 0.6667, 0.6667, 0.1728], ["Si", 0.8333, 0.0, 0.1728], ["Si", 0.6667, 0.1667, 0.1728], ["Si", 0.8333, 0.5, 0.1728], ["Si", 0.0, 0.8333, 0.1728], ["Si", 0.0, 0.3333, 0.1728], ["C", 1.0, 0.5, 0.1871], ["C", 0.1667, 0.8333, 0.1871], ["C", 0.0, 0.0, 0.1871], ["C", 0.1667, 0.3333, 0.1871], ["C", 0.3333, 0.6667, 0.1871], ["C", 0.3333, 0.1667, 0.1871], ["C", 0.5, 0.5, 0.1871], ["C", 0.6667, 0.8333, 0.1871], ["C", 0.5, 1.0, 0.1871], ["C", 0.6667, 0.3333, 0.1871], ["C", 0.8333, 0.6667, 0.1871], ["C", 0.8333, 0.1667, 0.1871], ["Si", 1.0, 0.5, 0.2304], ["Si", 0.1667, 0.8333, 0.2304], ["Si", 0.0, 0.0, 0.2304], ["Si", 0.1667, 0.3333, 0.2304], ["Si", 0.3333, 0.6667, 0.2304], ["Si", 0.3333, 0.1667, 0.2304], ["Si", 0.5, 0.5, 0.2304], ["Si", 0.6667, 0.8333, 0.2304], ["Si", 0.5, 1.0, 0.2304], ["Si", 0.6667, 0.3333, 0.2304], ["Si", 0.8333, 0.6667, 0.2304], ["Si", 0.8333, 0.1667, 0.2304], ["C", 0.1667, 0.6667, 0.2449], ["C", 0.3333, 0.0, 0.2449], ["C", 0.1667, 0.1667, 0.2449], ["C", 0.3333, 0.5, 0.2449], ["C", 0.5, 0.8333, 0.2449], ["C", 0.5, 0.3333, 0.2449], ["C", 0.6667, 0.6667, 0.2449], ["C", 0.8333, 0.0, 0.2449], ["C", 0.6667, 0.1667, 0.2449], ["C", 0.8333, 0.5, 0.2449], ["C", 0.0, 0.8333, 0.2449], ["C", 0.0, 0.3333, 0.2449], ["H", 0.1667, 0.6667, 0.2694], ["H", 0.3333, 0.0, 0.2694], ["H", 0.1667, 0.1667, 0.2694], ["H", 0.3333, 0.5, 0.2694], ["H", 0.5, 0.8333, 0.2694], ["H", 0.5, 0.3333, 0.2694], ["H", 0.6667, 0.6667, 0.2694], ["H", 0.8333, 0.0, 0.2694], ["H", 0.6667, 0.1667, 0.2694], ["H", 0.8333, 0.5, 0.2694], ["H", 0.0, 0.8333, 0.2694], ["H", 0.0, 0.3333, 0.2694], ["O", 0.0039, 0.3176, 0.7252], ["Sn", 0.7456, 0.4691, 0.8536], ["O", 0.8342, 0.165, 0.6647], ["Sn", 0.3476, 0.154, 0.7499], ["O", 0.8062, 0.5091, 0.8059], ["Sc", 0.9968, 0.1965, 0.6903], ["O", 0.8491, 0.0029, 0.9081], ["O", 0.1901, 0.9835, 0.7748], ["O", 0.8373, 0.1538, 0.9608], ["O", 0.3354, 0.5077, 0.906], ["O", 0.682, 0.7414, 0.8165], ["O", 0.3087, 0.4467, 0.834], ["Sn", 0.9683, 0.6412, 0.6944], ["O", 0.7251, 0.0199, 0.8439], ["O", 0.3493, 0.1701, 0.6645], ["O", 0.4972, 0.8298, 0.912], ["Sn", 0.8135, 0.9591, 0.8105], ["Sn", 0.5611, 0.1653, 0.6949], ["O", 0.6389, 0.7275, 0.8804], ["O", 0.8531, 0.5048, 0.7309], ["O", 0.323, 0.66, 0.9622], ["O", 0.5551, 0.4441, 0.8495], ["O", 0.1837, 0.8359, 0.9633], ["O", 0.5023, 0.2969, 0.7191], ["O", 0.671, 0.7224, 0.7207], ["Sn", 0.969, 0.7285, 0.806], ["O", 0.8808, 0.5, 0.8895], ["O", 0.1408, 0.6598, 0.7185], ["Sc", 0.0797, 0.9072, 0.9347], ["O", 0.6671, 0.1044, 0.8979], ["O", 0.4908, 0.4972, 0.6649], ["O", 0.0727, 0.6369, 0.7852], ["O", 0.9779, 0.1115, 0.7833], ["O", 0.3595, 0.4774, 0.7187], ["Sn", 0.3295, 0.0129, 0.8117], ["Sc", 0.3428, 0.4587, 0.7645], ["O", 0.1761, 0.6462, 0.9077], ["O", 0.1542, 0.3252, 0.9623], ["O", 0.1511, 0.8127, 0.6656], ["Sn", 0.3481, 0.3218, 0.6914], ["O", 0.6647, 0.3244, 0.6654], ["Sc", 0.5312, 0.6401, 0.9217], ["Sn", 0.3257, 0.8181, 0.9337], ["O", 0.285, 0.2644, 0.7799], ["O", 0.1451, 0.0878, 0.9052], ["O", 0.9869, 0.5038, 0.6656], ["O", 0.1502, 0.8399, 0.8326], ["Sn", 0.8308, 0.8469, 0.692], ["O", 0.8319, 0.6745, 0.6654], ["Sc", 0.6869, 0.3943, 0.7667], ["Sn", 0.3124, 0.0959, 0.8793], ["Sc", 0.3118, 0.8218, 0.6947], ["O", 0.1983, 0.1599, 0.7206], ["O", 0.6666, 0.1319, 0.7288], ["Sn", 0.6815, 0.9988, 0.9338], ["O", 0.9957, 0.5005, 0.9609], ["O", 0.4807, 0.2387, 0.9007], ["O", 0.6638, 0.8226, 0.6645], ["Sc", 0.8494, 0.2024, 0.8717], ["O", 0.4995, 0.987, 0.9605], ["O", 0.7867, 0.3102, 0.8438], ["O", 0.4441, 0.6578, 0.7816], ["O", 0.674, 0.3562, 0.9616], ["Sc", 0.5376, 0.926, 0.8661], ["O", 0.8849, 0.8191, 0.7788], ["O", 0.6439, 0.5242, 0.9177], ["O", 0.8706, 0.6962, 0.9633], ["O", 0.0128, 0.0107, 0.9632], ["O", 0.4973, 0.1704, 0.7808], ["Sc", 0.4901, 0.6662, 0.6954], ["O", 0.344, 0.6816, 0.665], ["Sc", 0.837, 0.5492, 0.931], ["O", 0.3813, 0.8764, 0.7915], ["O", 0.4798, 0.4921, 0.963], ["Sc", 0.6483, 0.7055, 0.7678], ["Sc", 0.1923, 0.467, 0.8679], ["O", 0.5745, 0.4961, 0.7681], ["Sc", 0.1517, 0.2186, 0.8169], ["O", 0.4288, 0.0253, 0.8527], ["Sc", 0.858, 0.8526, 0.8761], ["Sc", 0.0264, 0.98, 0.7487], ["Sn", 0.0302, 0.4938, 0.7483], ["Sc", 0.9602, 0.41, 0.8143], ["O", 0.9653, 0.9866, 0.8407], ["O", 0.0274, 0.2887, 0.8404], ["O", 0.9778, 0.8193, 0.716], ["Sn", 0.4987, 0.3376, 0.9387], ["O", 0.4893, 0.9948, 0.6655], ["O", 0.0368, 0.3221, 0.9028], ["O", 0.3417, 0.1715, 0.9624], ["O", 0.9862, 0.0053, 0.6644], ["O", 0.4508, 0.7972, 0.7216], ["O", 0.1582, 0.4627, 0.7806], ["Sc", 0.1538, 0.4818, 0.9347], ["Sc", 0.0723, 0.7028, 0.8744], ["O", 0.2475, 0.9107, 0.9041], ["O", 0.6922, 0.9513, 0.773], ["Sc", 0.5097, 0.9443, 0.7541], ["O", 0.1079, 0.5709, 0.8439], ["O", 0.886, 0.6915, 0.8499], ["Sn", 0.5177, 0.6073, 0.8431], ["O", 0.3829, 0.0093, 0.7225], ["O", 0.4113, 0.7236, 0.8467], ["O", 0.8542, 0.3251, 0.7744], ["O", 0.2726, 0.1422, 0.8376], ["Sc", 0.0309, 0.1595, 0.9294], ["O", 0.1799, 0.3225, 0.665], ["Sc", 0.844, 0.152, 0.7513], ["O", 0.9502, 0.7657, 0.9054], ["O", 0.6568, 0.8261, 0.9604], ["O", 0.8923, 0.025, 0.7207], ["Sc", 0.2826, 0.6685, 0.8059]]}, "definitions": "The barrier for holes is the channel's valence edge less the insulator's, and that for electrons is the insulator's conduction edge less the channel's. By our own rule, the glass's valence edge passes over one filled level for every 20 anions, which in oxides usually puts it 0.2 to 0.7 eV under the highest, and with nitrogen can put it further. Its conduction edge passes over up to as many empty levels that are spread over fewer than ten atoms.", "run_times": ["r²SCAN and HSE06 on the channel's crystal (8 atoms): 8 s on 16 vCPUs (Intel Xeon).", "melt, quench and vibrations of the glass with PET-MAD, 6 runs (108 atoms): 2,103 to 2,204 s each on 4 vCPUs (AMD EPYC).", "r²SCAN relaxation of the glass in the DFT code, 6 runs (108 atoms): 97 to 537 s each on 16 vCPUs (AMD EPYC).", "levels of the glass in the DFT code, once with HSE06 and twice with dielectric-dependent PBE0, 6 runs (108 atoms): 332 to 601 s each on 16 vCPUs (AMD EPYC, Intel Xeon).", "melt and quench of the insulator on the channel with PET-MAD, 10 runs (280 atoms): 701 to 1,412 s each on 16 vCPUs (AMD EPYC, Intel Xeon).", "r²SCAN relaxation of the stack in the DFT code, 10 runs (376 atoms): 295 to 664 s each on 16 vCPUs (AMD EPYC, Intel Xeon)."]}